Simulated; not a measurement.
{"formula": "Hf7TiO16", "space_group": "P-1", "property": "electric field gradients and quadrupole couplings", "method": {"name": "r²SCAN", "program": "dft", "known_error": "In our tests on 74 crystals, 83 quadrupole couplings of various elements lay typically 10% from the measured ones, and within 25% four times in five, though small ones can be far off."}, "notes": ["The gradients are for atoms at rest. Vzz is the tensor's principal value of largest size. A coupling is the size of eQVzz/h, for the isotope's tabulated quadrupole moment Q (Stone, IAEA, INDC(NDS)-0833, 2021). A site's number counts its element's sites in the structure's order.", "Spin–orbit coupling is left out, which can move the gradients at and beside Hf. In our tests it moved some heavy elements' by next to nothing, and Bi's in Bi₂Se₃ by over half.", "The remaining notes are on the crystal's structure and ground state.", "In a wide-gap oxide of Ti, V, Nb, Ta, Mo or W, the gap in r²SCAN is typically 0 to 15% below the measured edge of absorption, by our tests."], "caution": "Some of these results are doubtful; see the notes after them.", "structure": {"cell": {"a": 8.411, "b": 8.476, "c": 9.424, "alpha": 111.07, "beta": 107.69, "gamma": 104.98}, "sites": [["Hf", "2i", 0.1209, 0.3688, 0.0363], ["Hf", "2i", 0.124, 0.8671, 0.5358], ["Hf", "2i", 0.1643, 0.1606, 0.2839], ["Hf", "2i", 0.3313, 0.8396, 0.2135], ["Hf", "2i", 0.3337, 0.3446, 0.7198], ["Hf", "2i", 0.3742, 0.1289, 0.9658], ["Hf", "2i", 0.3745, 0.6322, 0.4668], ["Ti", "2i", 0.1717, 0.6536, 0.778], ["O", "2i", 0.0878, 0.8821, 0.1413], ["O", "2i", 0.0891, 0.3914, 0.6436], ["O", "2i", 0.0993, 0.3963, 0.266], ["O", "2i", 0.1119, 0.9006, 0.7664], ["O", "2i", 0.1325, 0.0999, 0.4898], ["O", "2i", 0.1333, 0.595, 0.9847], ["O", "2i", 0.2387, 0.6975, 0.6185], ["O", "2i", 0.244, 0.2041, 0.1148], ["O", "2i", 0.2573, 0.7997, 0.391], ["O", "2i", 0.2608, 0.303, 0.8926], ["O", "2i", 0.3617, 0.8979, 0.0081], ["O", "2i", 0.3671, 0.4058, 0.5154], ["O", "2i", 0.3897, 0.1007, 0.7346], ["O", "2i", 0.3894, 0.6017, 0.2362], ["O", "2i", 0.4049, 0.6212, 0.8593], ["O", "2i", 0.4131, 0.1202, 0.3599]], "relaxed_in": "r²SCAN", "starting_structure": "an ordered model of a disordered alloy, made by putting other elements into a structure from the Materials Project or the Crystallography Open Database and relaxing it with the learned potential PET-OMat"}, "values": {"sites": {"Hf1": {"Vzz_1e21_V_per_m2": 13.4, "asymmetry": 0.14, "isotope": "177Hf", "quadrupole_coupling_size_MHz": 1094, "highest_NQR_line_MHz": 234}, "Hf2": {"Vzz_1e21_V_per_m2": -14.6, "asymmetry": 0.85, "isotope": "177Hf", "quadrupole_coupling_size_MHz": 1188, "highest_NQR_line_MHz": 235}, "Hf3": {"Vzz_1e21_V_per_m2": 14.3, "asymmetry": 0.5, "isotope": "177Hf", "quadrupole_coupling_size_MHz": 1164, "highest_NQR_line_MHz": 243}, "Hf4": {"Vzz_1e21_V_per_m2": 11.1, "asymmetry": 0.24, "isotope": "177Hf", "quadrupole_coupling_size_MHz": 906, "highest_NQR_line_MHz": 193}, "Hf5": {"Vzz_1e21_V_per_m2": 13.5, "asymmetry": 0.24, "isotope": "177Hf", "quadrupole_coupling_size_MHz": 1098, "highest_NQR_line_MHz": 234}, "Hf6": {"Vzz_1e21_V_per_m2": 12.6, "asymmetry": 0.39, "isotope": "177Hf", "quadrupole_coupling_size_MHz": 1026, "highest_NQR_line_MHz": 216}, "Hf7": {"Vzz_1e21_V_per_m2": -11.8, "asymmetry": 0.83, "isotope": "177Hf", "quadrupole_coupling_size_MHz": 962, "highest_NQR_line_MHz": 191}, "Ti": {"Vzz_1e21_V_per_m2": 2.55, "asymmetry": 0.42, "Vzz_axis": "at 50° to its shortest bond (to O)", "isotope": "49Ti", "quadrupole_coupling_size_MHz": 15.2, "highest_NQR_line_MHz": 3.2}, "O1": {"Vzz_1e21_V_per_m2": 1.18, "asymmetry": 0.92, "isotope": "17O", "quadrupole_coupling_size_MHz": 0.731, "highest_NQR_line_MHz": 0.196}, "O2": {"Vzz_1e21_V_per_m2": 2.89, "asymmetry": 0.37, "isotope": "17O", "quadrupole_coupling_size_MHz": 1.79, "highest_NQR_line_MHz": 0.522}, "O3": {"Vzz_1e21_V_per_m2": -2.0, "asymmetry": 0.88, "isotope": "17O", "quadrupole_coupling_size_MHz": 1.23, "highest_NQR_line_MHz": 0.333}, "O4": {"Vzz_1e21_V_per_m2": 0.97, "asymmetry": 0.18, "isotope": "17O", "quadrupole_coupling_size_MHz": 0.598, "highest_NQR_line_MHz": 0.178}, "O5": {"Vzz_1e21_V_per_m2": -1.2, "asymmetry": 0.75, "isotope": "17O", "quadrupole_coupling_size_MHz": 0.74, "highest_NQR_line_MHz": 0.204}, "O6": {"Vzz_1e21_V_per_m2": 1.9, "asymmetry": 0.62, "isotope": "17O", "quadrupole_coupling_size_MHz": 1.17, "highest_NQR_line_MHz": 0.331}, "O7": {"Vzz_1e21_V_per_m2": 2.82, "asymmetry": 0.39, "isotope": "17O", "quadrupole_coupling_size_MHz": 1.75, "highest_NQR_line_MHz": 0.509}, "O8": {"Vzz_1e21_V_per_m2": 0.96, "asymmetry": 0.93, "isotope": "17O", "quadrupole_coupling_size_MHz": 0.593, "highest_NQR_line_MHz": 0.159}, "O9": {"Vzz_1e21_V_per_m2": 1.64, "asymmetry": 0.63, "isotope": "17O", "quadrupole_coupling_size_MHz": 1.02, "highest_NQR_line_MHz": 0.286}, "O10": {"Vzz_1e21_V_per_m2": -0.99, "asymmetry": 0.63, "isotope": "17O", "quadrupole_coupling_size_MHz": 0.613, "highest_NQR_line_MHz": 0.173}, "O11": {"Vzz_1e21_V_per_m2": 1.92, "asymmetry": 0.78, "isotope": "17O", "quadrupole_coupling_size_MHz": 1.19, "highest_NQR_line_MHz": 0.326}, "O12": {"Vzz_1e21_V_per_m2": 1.06, "asymmetry": 0.46, "isotope": "17O", "quadrupole_coupling_size_MHz": 0.659, "highest_NQR_line_MHz": 0.19}, "O13": {"Vzz_1e21_V_per_m2": 1.37, "asymmetry": 0.35, "isotope": "17O", "quadrupole_coupling_size_MHz": 0.849, "highest_NQR_line_MHz": 0.249}, "O14": {"Vzz_1e21_V_per_m2": -1.03, "asymmetry": 0.73, "isotope": "17O", "quadrupole_coupling_size_MHz": 0.636, "highest_NQR_line_MHz": 0.176}, "O15": {"Vzz_1e21_V_per_m2": 2.34, "asymmetry": 0.66, "isotope": "17O", "quadrupole_coupling_size_MHz": 1.45, "highest_NQR_line_MHz": 0.406}, "O16": {"Vzz_1e21_V_per_m2": 1.24, "asymmetry": 0.38, "isotope": "17O", "quadrupole_coupling_size_MHz": 0.765, "highest_NQR_line_MHz": 0.224}}}, "ground_state": {"method": "r²SCAN", "program": "dft", "energy_above_hull_meV_per_atom": 16, "magnetic_order": "none"}, "notes_on_the_results": {"notes": ["Where the asymmetry is near 1, Vzz's sign and axis say little."]}, "run_times": {"this_property": ["r²SCAN single point with electric field gradients (48 atoms, 80 k-points): 49 s on 16 vCPUs (AMD EPYC)."]}}